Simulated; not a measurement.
{"formula": "TlOsOCl4", "space_group": "C2/m", "property": "electric field gradients and quadrupole couplings", "method": {"name": "r²SCAN+rVV10", "program": "dft", "known_error": "These runs use the DFT code's usual PAW data, as the ground state did."}, "notes": ["The gradients are for atoms at rest. Vzz is the tensor's principal value of largest size. A coupling is the size of eQVzz/h, for the isotope's tabulated quadrupole moment Q (Stone, IAEA, INDC(NDS)-0833, 2021). A site's number counts its element's sites in the structure's order.", "Spin–orbit coupling is left out, which can move the gradients at and beside Tl and Os. In our tests it moved some heavy elements' by next to nothing, and Bi's in Bi₂Se₃ by over half.", "We haven't compared a gradient at Tl and Os with measurement, so the known error doesn't cover it.", "The gradients are those of the magnetic state, whose order, uneven filling of the orbitals or slight distortion can give a site a gradient or an asymmetry that the structure's symmetry forbids. Where it makes a site's atoms differ, the largest is given. An NQR line leaves out the hyperfine field of that order, which would split it.", "The gradient at Os depends on how its open d shell is filled, which spin–orbit coupling, left out here, can change. In our tests on four salts of Fe with nearly degenerate d orbitals, the splittings were mostly 1.6 to 3 times too large.", "The remaining notes are on the crystal's structure and ground state.", "The ground state's two gaps alone don't show whether spin–orbit coupling has inverted the bands.", "Without a U, the gap in r²SCAN+rVV10 of a compound with moments on an open d shell can be several times too narrow.", "The magnetic orders were compared without spin–orbit coupling, which is strong on Os, and can change which is lowest.", "r²SCAN+rVV10 can choose the wrong magnetic order, or give one to a crystal that really has none."], "caution": "The crystal's structure or ground state is in some doubt; see the notes after the results.", "structure": {"cell": {"a": 11.926, "b": 3.726, "c": 7.319, "beta": 108.94}, "sites": [["Tl", "2a", 0, 0, 0], ["Os", "2d", 0, 0.5, 0.5], ["O", "2c", 0, 0, 0.5], ["Cl", "4i", 0.3509, 0, 0.1975], ["Cl", "4i", 0.3588, 0, 0.6577]], "relaxed_in": "r²SCAN+rVV10", "starting_structure": "a guess, made by putting other elements into another crystal's structure, and relaxing or resizing it with learned potentials"}, "values": {"sites": {"Tl": {"Vzz_1e21_V_per_m2": 4.36, "asymmetry": 0.43}, "Os": {"Vzz_1e21_V_per_m2": -36.7, "asymmetry": 0.13, "Vzz_axis": "along b (towards a neighbouring O)", "isotope": "189Os", "quadrupole_coupling_size_MHz": 764, "highest_NQR_line_MHz": 383}, "O": {"Vzz_1e21_V_per_m2": 4.82, "asymmetry": 0.05, "isotope": "17O", "quadrupole_coupling_size_MHz": 2.98, "highest_NQR_line_MHz": 0.894}, "Cl1": {"Vzz_1e21_V_per_m2": 18.5, "asymmetry": 0.41, "isotope": "35Cl", "quadrupole_coupling_size_MHz": 36.6, "highest_NQR_line_MHz": 18.8}, "Cl2": {"Vzz_1e21_V_per_m2": 17.6, "asymmetry": 0.49, "isotope": "35Cl", "quadrupole_coupling_size_MHz": 34.7, "highest_NQR_line_MHz": 18.0}}}, "ground_state": {"method": "r²SCAN+rVV10", "program": "dft", "energy_above_hull_meV_per_atom": 0, "magnetic_order": "antiferromagnetic"}, "notes_on_the_results": {"notes": ["By Löwdin's projections in the DFT code, Os's d orbitals hold 6.08 electrons, and dxy + dx²−y² − (dxz + dyz)/2 − dz² is +0.21, with z along the axis of Vzz. These counts move charge from anions to cations, so they compare only between sites with like neighbours, and to about 0.03 electron. A positive imbalance makes Vzz more positive, but uneven p orbitals, which aren't counted, often outweigh it.", "The remaining notes are on the crystal's structure and ground state.", "Against the structure on which the magnetic orders were first compared, the lowest one's relaxation strains the crystal by up to 1.2%."]}, "run_times": {"this_property": ["r²SCAN+rVV10 single point with electric field gradients (14 atoms, 144 k-points, spin-polarised): 19 s on 16 vCPUs (Intel Xeon).", "r²SCAN+rVV10 single point (14 atoms, 144 k-points, spin-polarised): 47 s on 16 vCPUs (Intel Xeon).", "Together these used 18 vCPU-minutes."]}}